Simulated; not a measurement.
{"subject": "A step of wet etching: the Si–Cl bond of SiH(SiH₃)₂–Cl, attacked in water by water, with 3 further water molecules", "context": "The cluster is a free molecule that stands for one site of silicon after a halogen's etch, with no lattice to hold it. The etchant is met in rinses and every aqueous bath. Clusters and etchants are crossed systematically, so this needn't be a workable etch, and one step's rate isn't a film's etch rate.", "cluster_smiles": "[SiH3][SiH:1]([SiH3])[Cl:2]", "etchant_smiles": "[OH2:3]", "numbered_atoms": "1 is the centre, 2 leaves it, and 3 or an atom like it attacks. Protons on N, O, S and halogens are free to move, so the names are of the starting forms.", "total_charge": 0, "method": {"search": "A learned potential (OrbMol-v2), with a correction for the solvent that we fitted to DFT, searched at random for the complexes, intermediates and saddles, with protons passing directly or by way of the other molecules. It kept only paths on which the named etchant breaks the named bond, though a water may bind the centre too, and which leave the cluster's other bonds whole. So an attack by another of the molecules, on another bond or on a capping group may be faster. Most of that search ran on a quicker network that we taught to copy the potential, which then refined the lowest. All structures are closed shells, so no path by way of radicals, or of the solid's own electrons and holes, was searched.", "structures_and_vibrations": "B3LYP-D4 in PySCF, in a C-PCM continuum of water with SMD's radii (but at least 2 Å for metals), then converged the lowest candidates, followed each saddle downhill to both its ends by relaxations in short steps, and gave the vibrations, by differences of its forces. Its basis is def2-SVP on H to F, and def2-TZVP on heavier atoms without the main groups' f functions, with diffuse functions on N, chalcogens and halogens. Every structure, vibration and energy here is from DFT or beyond. ", "energies": "Final energies are single points by PySCF, in the def2-TZVPD basis with density fitting, in SMD's continuum of water at 25 °C, with SMD18's radii for Br and I and at least 2 Å for each metal. Elements past Kr have def2's scalar-relativistic core potentials, and there is no other relativity, no spin–orbit coupling and no counterpoise correction. The second continuum is C-PCM, with 1.2 times the van der Waals radii (1.32 Å for H, and at least 2.4 Å for metals) and no surface tensions. The values in a vacuum are on the same structures. There most ions with two or more negative charges don't bind their last electrons, which only the basis holds in. CCSD(T) is a composite estimate of its basis limit in a vacuum, with ωB97M-V's solvation energy added: Hartree–Fock in quadruple zeta, MP2's correlation extrapolated from triple and quadruple zeta (both by PySCF), and Psi4's DLPNO-CCSD(T) less its local MP2 in triple zeta, with its normal cut-offs, but for a tight one on pairs and looser ones on triples. The bases are jun-cc-pV(n+d)Z for H, B to F and Al to Cl, cc-pwCVnZ for the d block, and aug-cc-pwCVnZ less its highest diffuse shell for the heavier p block, with core potentials from Cu on. The d block's outer cores and the heavier p block's d shells are correlated, and other cores are frozen. On 14 small reactions of ours, the local approximation was 0.014 eV (0.6% of their mean size) from canonical CCSD(T) on average, and at most 0.04 eV (3%), and bound every complex a little too weakly.", "charges_and_bond_orders": "Charges, Wiberg's bond orders (both in intrinsic atomic orbitals) and frontier levels are ωB97M-V's in SMD. Atoms are numbered by their lines in that point's own structure, and angles are in degrees.", "free_energies": "A free energy adds to each method's energy the zero-point and thermal terms of a rigid rotor and harmonic oscillator, with Grimme's free-rotor entropy for soft modes, at 1 mol/L. Each state is the lowest arrangement that was found for it, with no symmetry number or entropy of conformers, so values are for one bond. Changes of conformer and of hydrogen bonds, the moves of protons away from an intermediate's centre or within the reactants' and products' complexes, and a metal's uptake of water are all taken to be fast.", "barriers_and_rates": "The barrier is the largest rise in free energy along the path, from the separate reactants, their complex, or any intermediate that is reached before that rise's top. B3LYP-D4, with estimated thermal terms, judges which minima off the path are so reached. But where such a minimum seemed deep enough to raise the barrier, and its way in lay within about 30 kJ/mol of that top, ωB97M-V at 25 °C settles it for all methods. Every method's barrier is along the path that is lowest by ωB97M-V, which needn't be its own lowest. Rates are Eyring's, with no tunnelling or recrossing. The continuum is that of pure water at 25 °C at every temperature, which is a rough stand-in for a hot or concentrated bath, and its own entropy is counted in the energy. Bringing molecules together costs a gas's entropy here, so a barrier from the separate reactants probably grows too fast with temperature, by roughly 15 kJ/mol in 100 K, and these rates give no reliable activation energy."}, "known_errors": "These calculations missed their check against measurements, in every method. On 31 measured rates of molecules in water, ωB97M-V's barriers are 13 kJ/mol (17%) off on average, which is over a hundredfold in rate. It orders 49 of 53 clearly different pairs of molecules' rates rightly, but its differences are about as far off as the measured ones are large. Against 19 etch rates of Si, Ge and their compounds, each taken as one site's barrier, it's 27 kJ/mol (30%) off, and orders only 16 of 21 clear pairs rightly, so it doesn't predict selectivities. Its 22 activation energies are 30 kJ/mol (51%) too low on average. No molecule tested an oxidation, fluoride's attack on Si, or any bond of Si or Ge but Si–O, and nothing tested HfO₂, ZrO₂, a low-k film or any III–V compound but AlN. In our own tests, three new searches in place of the one, with an earlier and less thorough way of following them up, moved 102 barriers by 4 kJ/mol (6%) on average, 13 of them by over 10, and by at most 26. Converging and vibrating the structures again in a triple-zeta basis on every atom moved 21 smaller cases' barriers by 1.2 kJ/mol (1.4%) on average, and by at most 4. The forces leave out the grid's response. Adding it, on a finer grid, moved 34 structures' free energies by 0.3 kJ/mol on average (0.4% of a typical barrier), and by at most 3.", "separate_reactants": {"about": "The zero of every level is the cluster alone at 1 mol/L, and the etchant together with its waters at 13.8 mol/L, which is pure water's 55.3 shared among such clusters, each in the continuum.", "cluster": {"centre": "Si2", "centre's_charge": 0.42, "centre's_neighbours": [{"atoms": "Si2–Cl4", "group": "Cl, which leaves", "length_ang": 2.118, "bond_order": 0.83, "charge": -0.38, "hydrogen_bonds_accepted": 0}, {"atoms": "Si2–Si1", "group": "SiH₃", "length_ang": 2.347, "bond_order": 0.98, "charge": 0.41, "angle_from_the_leaving_atom": 107}, {"atoms": "Si2–Si3", "group": "SiH₃", "length_ang": 2.347, "bond_order": 0.98, "charge": 0.41, "angle_from_the_leaving_atom": 107}, {"atoms": "Si2–H8", "group": "H", "length_ang": 1.485, "bond_order": 0.93, "charge": -0.12, "angle_from_the_leaving_atom": 106}], "highest_filled_eV": -9.65, "lowest_empty_eV": 0.705}, "etchant_with_its_waters": {"molecules": "4 H₂O", "highest_filled_eV": -11.552}}, "mechanism": "associative: the centre takes a new group, and the bond breaks afterwards", "lowest_path_found": [{"point": "the reactants' complex", "molecules": "Si₃H₇Cl + 4 H₂O", "free_energy_at_25_C_kJ_per_mol": {"ωB97M-V": 20.3, "PBE0-D3(BJ)": 23.1, "r²SCAN-D4": 22.3, "LC-ωPBE-D3(BJ)": 22.0, "CCSD(T)": 26.2, "ωB97M-V in C-PCM": 23.0}, "energy_without_thermal_terms_by_ωB97M-V_kJ_per_mol": -27.1, "centre": "Si2", "centre's_charge": 0.43, "centre's_neighbours": [{"atoms": "Si2–Cl4", "group": "Cl, which leaves", "length_ang": 2.16, "bond_order": 0.75, "charge": -0.43, "hydrogen_bonds_accepted": 0}, {"atoms": "Si2–Si1", "group": "SiH₃", "length_ang": 2.347, "bond_order": 0.98, "charge": 0.41, "angle_from_the_leaving_atom": 105}, {"atoms": "Si2–Si3", "group": "SiH₃", "length_ang": 2.348, "bond_order": 0.98, "charge": 0.4, "angle_from_the_leaving_atom": 104}, {"atoms": "Si2–H12", "group": "H", "length_ang": 1.479, "bond_order": 0.93, "charge": -0.12, "angle_from_the_leaving_atom": 101}]}, {"point": "held point 1", "what": "No lower saddle was found for this part, in which Si2–O8 forms. In its place this is the structure relaxed with Si2–O8 held apart, from which DFT falls to the bonded side when it's let go.", "force_left_on_that_bond_eV_per_ang": 0.04, "free_energy_at_25_C_kJ_per_mol": {"ωB97M-V": 27.4, "PBE0-D3(BJ)": 30.2, "r²SCAN-D4": 29.8, "LC-ωPBE-D3(BJ)": 27.7, "CCSD(T)": 29.3, "ωB97M-V in C-PCM": 34.7}, "energy_without_thermal_terms_by_ωB97M-V_kJ_per_mol": -15.6, "centre": "Si2", "centre's_charge": 0.42, "centre's_neighbours": [{"atoms": "Si2–Cl4", "group": "Cl, which leaves", "length_ang": 2.131, "bond_order": 0.81, "charge": -0.39, "hydrogen_bonds_accepted": 0}, {"atoms": "Si2–Si1", "group": "SiH₃", "length_ang": 2.348, "bond_order": 0.98, "charge": 0.4, "angle_from_the_leaving_atom": 105}, {"atoms": "Si2–Si3", "group": "SiH₃", "length_ang": 2.348, "bond_order": 0.98, "charge": 0.4, "angle_from_the_leaving_atom": 105}, {"atoms": "Si2–O8", "group": "OH₂", "length_ang": 3.369, "bond_order": 0, "charge": -0.85, "hydrogen_bonds_accepted": 0, "angle_from_the_leaving_atom": 169}, {"atoms": "Si2–H12", "group": "H", "length_ang": 1.479, "bond_order": 0.93, "charge": -0.12, "angle_from_the_leaving_atom": 104}]}, {"point": "intermediate 1", "what": "an adduct", "molecules": "Si₃H₉OCl + 3 H₂O", "free_energy_at_25_C_kJ_per_mol": {"ωB97M-V": 17.5, "PBE0-D3(BJ)": 20.6, "r²SCAN-D4": 18.5, "LC-ωPBE-D3(BJ)": 21.5, "CCSD(T)": 25.9, "ωB97M-V in C-PCM": 16.0}, "energy_without_thermal_terms_by_ωB97M-V_kJ_per_mol": -33.0, "centre": "Si2", "centre's_charge": 0.52, "centre's_neighbours": [{"atoms": "Si2–Cl4", "group": "Cl, which leaves", "length_ang": 2.479, "bond_order": 0.41, "charge": -0.64, "hydrogen_bonds_accepted": 0}, {"atoms": "Si2–Si1", "group": "SiH₃", "length_ang": 2.342, "bond_order": 0.98, "charge": 0.39, "angle_from_the_leaving_atom": 85}, {"atoms": "Si2–Si3", "group": "SiH₃", "length_ang": 2.338, "bond_order": 0.98, "charge": 0.4, "angle_from_the_leaving_atom": 86}, {"atoms": "Si2–O7", "group": "OH₂", "length_ang": 1.916, "bond_order": 0.4, "charge": -0.73, "hydrogen_bonds_accepted": 0, "angle_from_the_leaving_atom": 176}, {"atoms": "Si2–H12", "group": "H", "length_ang": 1.475, "bond_order": 0.93, "charge": -0.12, "angle_from_the_leaving_atom": 87}]}, {"point": "saddle 1", "what": "Between the two ends of its descents, Si2–Cl4 breaks and H19 moves from O6 to O8.", "unstable_mode_per_cm": "562i", "that_mode_mostly_changes": ["O8–H19", "O6–H19"], "free_energy_at_25_C_kJ_per_mol": {"ωB97M-V": 22.4, "PBE0-D3(BJ)": 22.0, "r²SCAN-D4": 17.4, "LC-ωPBE-D3(BJ)": 22.9, "CCSD(T)": 36.4, "ωB97M-V in C-PCM": 23.8}, "energy_without_thermal_terms_by_ωB97M-V_kJ_per_mol": -22.5, "centre": "Si2", "centre's_charge": 0.56, "centre's_neighbours": [{"atoms": "Si2–Cl4", "group": "Cl, which leaves", "length_ang": 2.708, "bond_order": 0.26, "charge": -0.68, "hydrogen_bonds_accepted": 1}, {"atoms": "Si2–Si1", "group": "SiH₃", "length_ang": 2.339, "bond_order": 0.98, "charge": 0.4, "angle_from_the_leaving_atom": 82}, {"atoms": "Si2–Si3", "group": "SiH₃", "length_ang": 2.342, "bond_order": 0.98, "charge": 0.38, "angle_from_the_leaving_atom": 80}, {"atoms": "Si2–O6", "group": "OH₂", "length_ang": 1.81, "bond_order": 0.51, "charge": -0.77, "hydrogen_bonds_accepted": 0, "angle_from_the_leaving_atom": 173}, {"atoms": "Si2–H12", "group": "H", "length_ang": 1.473, "bond_order": 0.93, "charge": -0.12, "angle_from_the_leaving_atom": 80}], "other_changing_bonds": [{"atoms": "O6–H19", "length_ang": 1.207, "bond_order": 0.42}, {"atoms": "O8–H19", "length_ang": 1.209, "bond_order": 0.42}]}, {"point": "the products' complex", "molecules": "Si₃H₈O + Cl⁻ + H₃O⁺ + 2 H₂O", "free_energy_at_25_C_kJ_per_mol": {"ωB97M-V": 10.1, "PBE0-D3(BJ)": 2.9, "r²SCAN-D4": -1.0, "LC-ωPBE-D3(BJ)": 9.8, "CCSD(T)": 17.3, "ωB97M-V in C-PCM": 14.8}, "energy_without_thermal_terms_by_ωB97M-V_kJ_per_mol": -40.1, "centre": "Si2", "centre's_charge": 0.67, "centre's_neighbours": [{"atoms": "Si2–Cl4", "group": "Cl, which leaves", "length_ang": 4.007, "bond_order": 0, "charge": -0.78, "hydrogen_bonds_accepted": 2}, {"atoms": "Si2–Si1", "group": "SiH₃", "length_ang": 2.349, "bond_order": 0.98, "charge": 0.38}, {"atoms": "Si2–Si3", "group": "SiH₃", "length_ang": 2.354, "bond_order": 0.96, "charge": 0.35}, {"atoms": "Si2–O8", "group": "OH", "length_ang": 1.682, "bond_order": 0.72, "charge": -0.87, "hydrogen_bonds_accepted": 1}, {"atoms": "Si2–H12", "group": "H", "length_ang": 1.49, "bond_order": 0.91, "charge": -0.14}]}], "barrier": {"at_25_C_kJ_per_mol": {"ωB97M-V": 27.4, "PBE0-D3(BJ)": 30.2, "r²SCAN-D4": 29.8, "LC-ωPBE-D3(BJ)": 27.7, "CCSD(T)": 36.4, "ωB97M-V in C-PCM": 34.7}, "range_over_the_methods_kJ_per_mol": 9.0, "that_range_as_percent_of_ωB97M-V's_barrier": 33, "by_ωB97M-V_it_runs": "from the separate reactants to held point 1", "its_parts_by_ωB97M-V_kJ_per_mol": {"energy_in_a_vacuum": 16.8, "the_continuum": -32.4, "zero_point_energy": 3.5, "thermal_enthalpy": 3.7, "minus_T_times_entropy": 35.8}, "the_same_rise_by_the_structures'_B3LYP-D4_kJ_per_mol": 33.3}, "rates": [{"celsius": 25, "barrier_by_ωB97M-V_kJ_per_mol": 27.4, "log10_of_the_rate_per_second_in_pure_water": {"ωB97M-V": 8.0, "PBE0-D3(BJ)": 7.5, "r²SCAN-D4": 7.6, "LC-ωPBE-D3(BJ)": 7.9, "CCSD(T)": 6.4, "ωB97M-V in C-PCM": 6.7}}, {"celsius": 80, "barrier_by_ωB97M-V_kJ_per_mol": 35.1, "log10_of_the_rate_per_second_in_pure_water": {"ωB97M-V": 7.7, "PBE0-D3(BJ)": 7.3, "r²SCAN-D4": 7.3, "LC-ωPBE-D3(BJ)": 7.6, "CCSD(T)": 6.1, "ωB97M-V in C-PCM": 6.6}}, {"celsius": 160, "barrier_by_ωB97M-V_kJ_per_mol": 46.2, "log10_of_the_rate_per_second_in_pure_water": {"ωB97M-V": 7.4, "PBE0-D3(BJ)": 7.1, "r²SCAN-D4": 7.1, "LC-ωPBE-D3(BJ)": 7.3, "CCSD(T)": 5.9, "ωB97M-V in C-PCM": 6.5}}], "another_path": {"mechanism": "direct: no adduct of the new group was found to lie on the path", "points": ["the reactants' complex", {"point": "saddle 2", "what": "Between the two ends of its descents, Si2–O8 forms, Si2–Cl4 breaks and H22 moves from O8 to O5.", "unstable_mode_per_cm": "449i", "that_mode_mostly_changes": ["O8–H22", "O5–H22"], "free_energy_at_25_C_kJ_per_mol": {"ωB97M-V": 34.9, "PBE0-D3(BJ)": 36.2, "r²SCAN-D4": 32.7, "LC-ωPBE-D3(BJ)": 34.5, "CCSD(T)": 47.8, "ωB97M-V in C-PCM": 42.0}, "energy_without_thermal_terms_by_ωB97M-V_kJ_per_mol": -4.0, "centre": "Si2", "centre's_charge": 0.55, "centre's_neighbours": [{"atoms": "Si2–Cl4", "group": "Cl, which leaves", "length_ang": 2.615, "bond_order": 0.32, "charge": -0.7, "hydrogen_bonds_accepted": 0}, {"atoms": "Si2–Si1", "group": "SiH₃", "length_ang": 2.339, "bond_order": 0.98, "charge": 0.38, "angle_from_the_leaving_atom": 82}, {"atoms": "Si2–Si3", "group": "SiH₃", "length_ang": 2.338, "bond_order": 0.98, "charge": 0.39, "angle_from_the_leaving_atom": 82}, {"atoms": "Si2–O8", "group": "OH", "length_ang": 1.842, "bond_order": 0.47, "charge": -0.77, "hydrogen_bonds_accepted": 2, "angle_from_the_leaving_atom": 177}, {"atoms": "Si2–H12", "group": "H", "length_ang": 1.477, "bond_order": 0.93, "charge": -0.12, "angle_from_the_leaving_atom": 83}], "other_changing_bonds": [{"atoms": "O5–H22", "length_ang": 1.169, "bond_order": 0.46}, {"atoms": "O8–H22", "length_ang": 1.25, "bond_order": 0.38}]}, "the products' complex"], "barrier_at_25_C_kJ_per_mol": {"ωB97M-V": 34.9, "PBE0-D3(BJ)": 36.2, "r²SCAN-D4": 32.7, "LC-ωPBE-D3(BJ)": 34.5, "CCSD(T)": 47.8, "ωB97M-V in C-PCM": 42.0}}, "net_reaction": {"about": "That bond's reaction with the neutral reagent, between separate molecules in the continuum with no explicit water, each at 1 mol/L but for water, which is pure. Against eight measured equilibria, ωB97M-V's net reactions are 28 kJ/mol (109%) too favourable for the four in which HF replaces a borate's OH, and 6 (47%) off on average for the rest.", "smiles": "O + [SiH3][SiH]([SiH3])Cl >> Cl + O[SiH]([SiH3])[SiH3]", "free_energy_at_25_C_kJ_per_mol": {"ωB97M-V": 16.6, "PBE0-D3(BJ)": 21.3, "r²SCAN-D4": 15.0, "LC-ωPBE-D3(BJ)": 17.7, "CCSD(T)": 18.2, "ωB97M-V in C-PCM": 10.4}, "energy_without_thermal_terms_by_ωB97M-V_kJ_per_mol": 31.0}, "other_saddles_or_held_points": {"about": "These are the structures' own B3LYP-D4 energies, with no thermal terms, above the reactants' complex. None is on the paths above.", "list": [{"between": ["the reactants' complex", "an adduct"], "is_a_saddle": true, "energy_kJ_per_mol": 21.4, "changing_bonds_ang": ["Si–Cl 2.62", "Si–O 1.84", "O–H 1.17", "O–H 1.25"]}]}, "starts_in_the_search": 11047, "doubts": ["Some of these results are doubtful; see the notes after them."], "series": ["Si–Cl, with H or SiH₃ on the centre, in which what changes is the number of SiH₃ groups on the centre", "SiH(SiH₃)₂–Cl with each etchant"], "structures_ang": {"the separate cluster": ["Si 1.080 1.039 1.339", "Si -0.654 0.572 -0.172", "Si -0.408 -1.462 -1.318", "Cl -2.437 0.428 0.962", "H 0.789 2.298 2.071", "H 1.196 -0.079 2.308", "H 2.358 1.181 0.593", "H -0.867 1.701 -1.113", "H -1.585 -1.696 -2.194", "H 0.826 -1.417 -2.145", "H -0.299 -2.565 -0.330"], "the reactants' complex": ["Si -2.876 -0.348 -1.099", "Si -1.410 -1.925 -0.163", "Si -0.251 -1.228 1.757", "Cl -2.681 -3.521 0.546", "O 2.474 2.175 0.991", "O 2.903 -0.227 -0.290", "O 0.117 2.470 -0.378", "O 0.276 -0.105 -1.176", "H -2.696 0.966 -0.430", "H -2.610 -0.187 -2.552", "H -4.288 -0.778 -0.920", "H -0.576 -2.638 -1.155", "H 1.121 -1.798 1.767", "H -0.157 0.252 1.807", "H -0.969 -1.701 2.970", "H 3.173 2.797 0.740", "H 2.728 1.315 0.573", "H 2.988 -0.974 0.321", "H 1.984 -0.291 -0.645", "H 0.946 2.466 0.165", "H -0.605 2.567 0.260", "H 0.257 -0.141 -2.145", "H 0.154 0.855 -0.941"], "held point 1": ["Si -1.729 -2.044 -1.258", "Si 0.465 -1.219 -1.112", "Si 1.080 0.330 -2.766", "Cl 1.710 -2.913 -1.454", "O 1.402 2.417 0.634", "O 1.299 0.683 2.766", "O -1.309 -0.204 2.311", "O -1.189 1.492 0.014", "H -1.867 -2.779 -2.542", "H -2.727 -0.947 -1.212", "H -1.978 -2.984 -0.134", "H 0.822 -0.776 0.253", "H 1.079 -0.366 -4.079", "H 0.136 1.474 -2.819", "H 2.450 0.834 -2.488", "H 2.121 2.138 0.047", "H 1.459 1.813 1.414", "H 0.375 0.349 2.689", "H 1.345 1.104 3.638", "H -1.971 0.007 2.988", "H -1.375 -1.165 2.187", "H -0.287 1.859 0.143", "H -1.312 0.899 0.781"], "intermediate 1": ["Si 0.043 -1.392 1.764", "Si 1.435 0.389 1.153", "Si 3.270 -0.007 -0.240", "Cl 2.907 -0.394 2.989", "O -3.008 -0.326 -1.223", "O -0.383 -0.558 -2.107", "O 0.339 1.112 -0.242", "O -2.105 1.709 0.441", "H 0.777 -2.675 1.615", "H -1.185 -1.473 0.922", "H -0.389 -1.258 3.180", "H 1.321 1.664 1.888", "H 2.966 0.281 -1.671", "H 3.679 -1.432 -0.140", "H 4.420 0.846 0.161", "H -3.712 -0.140 -1.864", "H -0.573 1.444 0.052", "H -1.350 -0.543 -1.917", "H -0.292 -0.247 -3.021", "H 0.140 0.493 -1.019", "H -3.312 -1.108 -0.734", "H -2.552 1.044 -0.134", "H -2.436 2.571 0.147"], "saddle 1": ["Si 1.260 -2.387 -2.027", "Si 0.303 -0.771 -0.633", "Si -1.005 0.874 -1.666", "Cl 2.252 0.782 -1.691", "O 1.569 2.449 0.941", "O -0.938 -1.721 0.283", "O -0.877 1.828 2.029", "O -1.665 -0.629 2.309", "H 0.514 -3.676 -1.936", "H 1.220 -1.940 -3.442", "H 2.670 -2.654 -1.642", "H 1.039 -0.423 0.595", "H -2.454 0.620 -1.410", "H -0.802 0.836 -3.137", "H -0.698 2.240 -1.174", "H 1.811 1.949 0.128", "H 2.290 2.263 1.563", "H -1.685 -2.108 -0.204", "H -1.327 -1.209 1.304", "H 0.020 2.012 1.648", "H -0.935 2.369 2.831", "H -1.331 0.332 2.254", "H -1.230 -1.037 3.076"], "the products' complex": ["Si 0.842 -2.909 -0.096", "Si -0.531 -1.455 1.137", "Si -2.447 -0.847 -0.086", "Cl -1.160 2.260 2.502", "O 0.662 3.485 0.322", "O 1.689 1.243 -0.313", "O 0.746 0.495 -2.593", "O 0.402 -0.102 1.494", "H 0.108 -4.179 -0.343", "H 1.200 -2.306 -1.407", "H 2.096 -3.214 0.643", "H -0.941 -2.120 2.406", "H -2.057 0.035 -1.219", "H -3.085 -2.071 -0.644", "H -3.449 -0.135 0.748", "H -0.094 0.671 1.901", "H 0.060 3.201 1.059", "H 1.319 0.955 -1.223", "H 1.328 2.191 -0.102", "H -0.225 0.481 -2.544", "H 0.997 -0.430 -2.750", "H 1.252 0.645 0.383", "H 1.290 4.105 0.726"], "saddle 2": ["Si 0.743 -2.494 0.620", "Si 0.029 -1.079 -1.100", "Si 1.215 0.901 -1.473", "Cl 2.094 -2.117 -2.323", "O -1.235 1.026 1.672", "O -2.654 1.745 -1.927", "O 1.258 0.745 2.339", "O -1.460 -0.320 -0.325", "H 2.138 -2.183 1.020", "H 0.675 -3.920 0.203", "H -0.114 -2.348 1.835", "H -0.721 -1.685 -2.219", "H 0.508 2.082 -0.895", "H 2.556 0.830 -0.843", "H 1.378 1.152 -2.928", "H -1.402 1.957 1.446", "H -0.266 0.962 1.971", "H -2.254 1.037 -1.384", "H -2.020 2.475 -1.874", "H 1.722 1.577 2.529", "H 1.370 0.207 3.139", "H -1.353 0.379 0.706", "H -2.207 -0.928 -0.191"]}, "notes_on_the_results": {"doubts": ["The highest point of the climb is held point 1, and no saddle, so the barrier is only a rough one."]}, "run_times": ["search by a learned potential (OrbMol-v2) plus a model of solvation, 4 runs (11 to 23 atoms): 17 to 1,203 s each on 16 vCPUs (AMD EPYC, Intel Xeon).", "convergence of saddles, with the descents to their ends, by B3LYP-D4 in C-PCM water, in PySCF, 5 runs (23 atoms): 205 to 749 s each on 8 vCPUs (AMD EPYC, Intel Xeon).", "relaxation of the lowest candidates by B3LYP-D4 in C-PCM water, in PySCF, 3 runs (23 atoms): 301 to 400 s each on 8 vCPUs (AMD EPYC).", "vibrations by B3LYP-D4 in C-PCM water, in PySCF, 7 runs (23 atoms): 405 to 591 s each on 16 vCPUs (AMD EPYC, Intel Xeon).", "def2-TZVPD single points in PySCF, in four functionals in SMD water, and in ωB97M-V also in C-PCM and a vacuum, 13 runs (2 to 23 atoms): 9 to 625 s each on 4 vCPUs (AMD EPYC, Intel Xeon).", "relaxation of the lowest candidates by B3LYP-D4 in C-PCM water, in PySCF, 5 runs (2 to 12 atoms): 16 to 133 s each on 4 vCPUs (AMD EPYC, Intel Xeon).", "vibrations by B3LYP-D4 in C-PCM water, in PySCF, 5 runs (2 to 12 atoms): 7 to 235 s each on 4 vCPUs (AMD EPYC, Intel Xeon).", "search by a learned potential (OrbMol-v2) plus a model of solvation, 2 runs (2 to 3 atoms): 9 to 10 s each on 4 vCPUs (AMD EPYC)."]}